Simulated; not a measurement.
{"formula": "Ba2SrAg", "space_group": "P2_12_12_1", "property": "orbital make-up of the electronic states", "method": {"name": "r²SCAN, with Löwdin's projections of the states", "program": "our DFT code", "known_error": "In our tests on 61 crystals, our DFT code and VASP agreed within 0.05 eV on a centre and 1 point on a share nine times in ten, but another choice of orbitals often changes a share by 10 to 60% of itself, and typically moves a centre by 0.1 eV, or by 0.3 for an early metal's d and 0.7 for a metal's p."}, "notes": ["Our DFT code projects the states on free atoms' orbitals, made orthogonal by Löwdin's method, and our own script averages over energy, so counts and shares are approximate.", "The remaining notes are on the crystal's structure and ground state.", "r²SCAN can give a metal moments that are too large, or that the real one lacks, and can choose the wrong order."], "caution": "Some of these results are doubtful; see the notes after them.", "values": {"filled_shells": null, "shares_at_the_fermi_level_percent": null}, "structure": {"cell": {"a": 7.819, "b": 8.535, "c": 11.558}, "sites": [["Ba", "4a", 0.0642, 0.1834, 0.0755], ["Ba", "4a", 0.0901, 0.1754, 0.4348], ["Sr", "4a", 0.0884, 0.4579, 0.7489], ["Ag", "4a", 0.2087, 0.8784, 0.2379]], "relaxed_in": "r²SCAN", "starting_structure": "a calculated one from the Alexandria database"}, "ground_state": {"method": "r²SCAN", "program": "our DFT code", "energy_above_hull_meV_per_atom": 14, "magnetic_order": "ferromagnetic", "kind_of_order_is_decided_in_this_method": false}, "notes_on_the_results": {"notes": ["A run for this analysis departs from the ground state's: a moment differs by 0.20 μB. So one of the two isn't converged, or they are in different states. For that reason its figures, which follow, don't count as the crystal's values. Filled states per atom, of the shells that this analysis covers, with their centre, and in brackets their mean energies around the 10% and the 90% mark: Ba 5p, 6.0 electrons at −14.63 eV (−14.80 to −14.49); Ag 4d, 9.9 electrons at −4.94 eV (−5.02 to −4.88). Energies are from the Fermi level, and states are counted down to −12 eV, or −17 for Ba 5p. A shell may have gaps between its marks, and a little weight in a distant band can pull either one far out.", "A run for this analysis departs from the ground state's: a moment differs by 0.20 μB. So one of the two isn't converged, or they are in different states. For that reason its figures, which follow, don't count as the crystal's values. States at the Fermi level, per eV and per atom of each element: Ba 5d 1.163, Sr 4d 0.616 and Ag 4d 0.026. So the states there are 64% Ba 5d, 17% Sr 4d, 1% Ag 4d and 19% in other orbitals. The d shells of Ba and Sr are wide enough to take in part of their neighbours' states, so their shares can be too high. All the states, of both spins, per eV and atom: 0.910 at the Fermi level. Below it they average 1.045 over 0.3 eV and 0.763 over 1.5 eV, and above it 1.372 and 1.488. Within 1.5 eV of the Fermi level, and averaged over about 0.1 eV, that density is highest (1.81) at +0.70 eV, and stays above half of that from −0.18 to +1.48 eV. It is lowest (0.41) at −1.00 eV.", "The remaining notes are on the crystal's structure and ground state.", "The crystal's relaxation began in space group Pnma with 16 atoms in the primitive cell, and didn't keep that symmetry.", "The magnetic order is undecided, since a rougher run with opposed spins, which are slight within the atomic spheres, ended near or below parallel spins and wasn't followed up."]}, "run_times": {"this_property": ["Our DFT code, r²SCAN single point with density of states, 6 runs (16 atoms, 432-point k-mesh for the density of states, spin-polarised): from 10 min (60 k-points) to 30 min (245 k-points) on 16 vCPUs, summing to 2.2 h.", "Our DFT code, r²SCAN single point with density of states, 2 runs (16 atoms, 245 k-points, 432-point k-mesh for the density of states, spin-polarised): 16 min each on 32 vCPUs (AMD EPYC).", "Together these used 52 vCPU-hours.", "Of these, the runs added for the analysis of the shells (methods run: r²SCAN) used 25 vCPU-hours.", "Of these, the runs added for the analysis of the Fermi level (methods run: r²SCAN) used 27 vCPU-hours.", "A calculation may also rest on runs that weren't added for it."]}}